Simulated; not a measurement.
{"reaction": "ZrCp(OtBu)3 → ZrCp(OtBu)2 + OtBu", "what": "Loss of OtBu from tris(tert-butoxo)(cyclopentadienyl)zirconium as a radical, in the gas", "ligands": {"Cp": "cyclopentadienyl", "OtBu": "tert-butoxo"}, "about": "Each species is calculated as one uncharged molecule in vacuum, in its lowest form found, whatever its form in a real solid, liquid or vapour. Molecules are chosen to fill series, and some have never been made.", "series": ["Loss of OtBu from MCp(OtBu)3 as a radical, in the gas", "Loss of X from ZrCpX3 as a radical, in the gas", "Loss of OtBu from Zr(OtBu)3Z as a radical, in the gas", "Loss of OtBu from Zr(OtBu)ₙCp₄₋ₙ as a radical, in the gas"], "method": {"program": "The DFT code, in Gaussian basis sets, with all electrons and scalar relativity (X2C).", "structures": "Shapes, conformers and spins were searched with the learned potential OrbMol-v2. The lowest few of each spin were then relaxed in PBE0-D3(BJ), which also gave the harmonic vibrations. That used x2c-TZVPPall on C and H, and the energies' basis on other atoms.", "energies": "Single points on those structures, each with a search for lower electronic states, in x2c-TZVPPall (quadruple zeta from K on) with added diffuse functions, and with no counterpoise correction. Open shells are unrestricted, and so is a singlet where that lowers it. Each species has the spin that is lowest in ωB97M-V, which is the main method. ωB97M(2) is a double hybrid. Its second-order term can fail badly for a partly filled d shell, above all in the first row.", "thermal_terms": "An ideal gas at 1 bar, of rigid rotors with PBE0-D3(BJ)'s unscaled harmonic vibrations. The entropy of modes under about 100 cm⁻¹ is damped by Grimme's formula. Only one conformer counts, so entropies and free energies of floppy molecules are rough. All the methods share these terms, and the spin–orbit shift.", "charges_and_bond_orders": "Intrinsic charges and spin populations come from the DFT code's own form of intrinsic atomic orbitals, and bond orders are Wiberg–Mayer indices in similar orbitals.", "spin_orbit_coupling": "Its shift is that of self-consistent two-component PBE0, in a triple-zeta basis with spin–orbit core potentials on heavy atoms. A light degenerate radical has its first-order lowering instead, and a free F, Cl or Br atom has its hydride's shift plus that lowering (an atom's from the DFT code's built-in PBE atom)."}, "check_against_measurements": "This reaction counts as unchecked, as the check had too few cases like it. On 30 measured transition metals' bond enthalpies (nearly all to F, Cl or methyl, and none of them to Zr or Hf), ωB97M-V is off by a mean of 18 kJ/mol (4.8%), and passes the marks that were set beforehand.", "check_of_the_search": "Of 139 random reactions that were searched again, with 2.5 times the effort and other random starts, 0 of 263 species and 2 of 32 saddles came out over 4 kJ/mol lower. The largest fall in a barrier was 41 kJ/mol (13%). The reaction enthalpies moved by a mean of 0.1 kJ/mol (0.04%). That leaves out 1 whose repeat hadn't ended.", "products_less_reactants": {"enthalpy_at_298_K_kJ_per_mol": {"ωB97M-V": 454.7, "PBE0-D3(BJ)": 436.3, "r²SCAN-D4": 432.3, "ωB97M(2)": 458.6}, "agreement": "The 4 values agree on its sign. They span 26 kJ/mol, or 6% of ωB97M-V's.", "its_parts_kJ_per_mol": {"ωB97M-V electronic energy": 464.2, "spin–orbit shift": -0.8, "PBE0-D3(BJ) zero-point energy": -8.8, "heating to 298 K": 0.1}, "PBE0-D3(BJ)_entropy_at_298_K_J_per_mol_K": 196, "ωB97M-V_Gibbs_energy_at_1_bar_kJ_per_mol": {"298 K": 396, "500 K": 354, "700 K": 311}, "D3(BJ)_dispersion's_part_of_PBE0's_value_kJ_per_mol": 27.0}, "the_broken_bond_in_PBE0-D3(BJ)": {"ligand": "OtBu", "distances_Å": {"Zr–O": 1.928}, "bond_order": 0.98, "relaxed_force_constant_N_per_m": 347, "ligand's_intrinsic_charge_e": -0.37, "ligand's_Bader_charge_e": -0.65, "electronic_energy_to_part_the_unrelaxed_fragments_kJ_per_mol": 488, "their_relaxation_afterwards_kJ_per_mol": {"the rest": -38, "the ligand": -5}}, "ceilings_on_the_rate": {"method": "A rough ceiling, as no path was searched: the equilibrium constant, times the rate at which the two products would rejoin if every collision of hard spheres 5 Å across did so, and at most kT/h. A barrier to rejoining, a change of spin or the need to line up makes the real rate lower, perhaps by powers of ten. It's the forward rate alone, in the high-pressure limit, so a small molecule at a reactor's pressure can be far slower, and a surface far faster. The rates aren't checked against measurements, and an error of 10 kJ/mol changes one 8-fold at 300 °C. The methods share their entropies, whose error can be tenfold too, and isn't in the spread.", "200 °C": {"log10_of_the_rate_per_s": {"ωB97M-V": -30.0, "PBE0-D3(BJ)": -28.0, "r²SCAN-D4": -27.5, "ωB97M(2)": -30.4}, "spread_across_methods_in_powers_of_ten": 2.9, "in_ωB97M-V": {"set_by": "the products' parting", "ΔH_kJ_per_mol": 453, "log10_of_the_prefactor_of_exp(−ΔH/RT)_per_s": 20.0}}, "300 °C": {"log10_of_the_rate_per_s": {"ωB97M-V": -21.2, "PBE0-D3(BJ)": -19.5, "r²SCAN-D4": -19.1, "ωB97M(2)": -21.5}, "spread_across_methods_in_powers_of_ten": 2.4, "in_ωB97M-V": {"set_by": "the products' parting", "ΔH_kJ_per_mol": 452, "log10_of_the_prefactor_of_exp(−ΔH/RT)_per_s": 20.0}}, "400 °C": {"log10_of_the_rate_per_s": {"ωB97M-V": -15.0, "PBE0-D3(BJ)": -13.6, "r²SCAN-D4": -13.3, "ωB97M(2)": -15.3}, "spread_across_methods_in_powers_of_ten": 2.0, "in_ωB97M-V": {"set_by": "the products' parting", "ΔH_kJ_per_mol": 450, "log10_of_the_prefactor_of_exp(−ΔH/RT)_per_s": 20.0}}}, "species": [{"species": "ZrCp(OtBu)3", "name": "tris(tert-butoxo)(cyclopentadienyl)zirconium", "formula": "C17H32O3Zr", "spin": "singlet", "starts_relaxed": {"by the learned potential": 48, "by DFT, until clearly higher": 2}, "in_PBE0-D3(BJ)": {"bonds_to_the_centre": [{"ligand": "Cp", "count": 1, "binds": "by 5 of its 5 possible donor atoms", "distances_Å": {"Zr–C": [2.554, 2.556, 2.559, 2.562, 2.566]}, "sum_of_those_bonds'_orders": 0.98, "ligand's_intrinsic_charge_e": -0.42}, {"ligand": "OtBu", "count": 3, "distances_Å": {"Zr–O": 1.928}, "bond_order": 0.98, "relaxed_force_constant_N_per_m": 347, "ligand's_intrinsic_charge_e": -0.37}], "angles_degrees": {"Cp–Zr–O": [113, 114], "O–Zr–O": [104, 105]}, "centre's_charge_e": {"intrinsic": 1.5, "Bader": 2.52}, "dipole_moment_D": 0.38, "highest_filled_level_eV": -6.7, "orbital_gap_eV": 6.4, "zero_point_energy_kJ_per_mol": 1208.5, "entropy_at_298_K_J_per_mol_K": 751, "strongest_harmonic_infrared_bands_[cm⁻¹,km/mol]": [[807, 251], [1062, 918], [1227, 788], [1263, 236], [3133, 342]], "atoms_Å": "Zr 0.000 0.000 0.000; C 0.865 1.660 -1.750; C 1.978 1.324 -0.958; C 1.757 1.822 0.344; C 0.510 2.483 0.349; C -0.046 2.377 -0.940; H 0.724 1.403 -2.789; H 2.839 0.761 -1.282; H 2.422 1.713 1.188; H 0.048 2.955 1.201; H -1.005 2.758 -1.253; C -1.558 -1.680 -3.223; C -2.309 -0.804 -2.229; C -3.514 -1.548 -1.668; C -2.749 0.496 -2.890; O -1.451 -0.506 -1.164; H -1.215 -2.592 -2.731; H -0.684 -1.150 -3.607; H -2.193 -1.957 -4.067; H -4.221 -1.807 -2.459; H -4.027 -0.928 -0.930; H -3.189 -2.467 -1.176; H -3.258 1.132 -2.163; H -3.433 0.303 -3.719; H -1.884 1.037 -3.277; C 2.597 -2.697 -1.505; C 2.206 -2.472 -0.050; C 1.672 -3.761 0.563; C 3.394 -1.956 0.752; O 1.184 -1.516 -0.006; H 3.383 -3.451 -1.591; H 1.730 -3.031 -2.078; H 2.962 -1.768 -1.947; H 1.367 -3.584 1.595; H 2.431 -4.546 0.552; H 0.803 -4.108 0.003; H 3.094 -1.770 1.785; H 3.762 -1.021 0.327; H 4.212 -2.679 0.754; C -2.464 -0.431 3.351; C -1.009 -0.027 3.150; C -0.756 1.358 3.732; C -0.079 -1.050 3.791; O -0.751 0.004 1.775; H -2.644 -1.411 2.907; H -2.718 -0.475 4.412; H -3.123 0.291 2.865; H -1.408 2.091 3.255; H -0.950 1.373 4.807; H 0.281 1.654 3.565; H -0.252 -1.123 4.866; H -0.242 -2.033 3.344; H 0.962 -0.767 3.624"}}, {"species": "ZrCp(OtBu)2", "name": "bis(tert-butoxo)(cyclopentadienyl)zirconium", "formula": "C13H23O2Zr", "spin": "doublet", "⟨S²⟩_in_ωB97M-V": 0.752, "starts_relaxed": {"by the learned potential": 40, "by DFT, until clearly higher": 2}, "in_PBE0-D3(BJ)": {"bonds_to_the_centre": [{"ligand": "Cp", "count": 1, "binds": "by 5 of its 5 possible donor atoms", "distances_Å": {"Zr–C": [2.499, 2.499, 2.51, 2.544, 2.549]}, "sum_of_those_bonds'_orders": 1.13, "ligand's_intrinsic_charge_e": -0.42}, {"ligand": "OtBu", "count": 2, "distances_Å": {"Zr–O": 1.925}, "bond_order": 1.03, "relaxed_force_constant_N_per_m": 366, "ligand's_intrinsic_charge_e": -0.35}], "angles_degrees": {"Cp–Zr–O": [121, 125], "O–Zr–O": [114]}, "centre's_charge_e": {"intrinsic": 1.12, "Bader": 1.96}, "centre's_intrinsic_spin_population": 1.0, "dipole_moment_D": 0.25, "highest_filled_level_eV": -4.15, "orbital_gap_eV": 3.19, "zero_point_energy_kJ_per_mol": 878.5, "entropy_at_298_K_J_per_mol_K": 625, "strongest_harmonic_infrared_bands_[cm⁻¹,km/mol]": [[1058, 509], [1074, 127], [1226, 434], [1246, 160], [3134, 233]], "atoms_Å": "Zr 0.000 0.000 0.000; C 0.444 -2.229 -1.038; C 1.705 -1.585 -1.027; C 1.643 -0.480 -1.889; C 0.344 -0.428 -2.449; C -0.386 -1.526 -1.942; H 0.185 -3.127 -0.499; H 2.555 -1.875 -0.428; H 2.437 0.228 -2.071; H -0.007 0.296 -3.169; H -1.414 -1.762 -2.172; C -3.614 -0.151 1.927; C -3.239 0.463 0.585; C -3.969 -0.245 -0.548; C -3.551 1.953 0.574; O -1.859 0.302 0.398; H -3.066 0.343 2.731; H -4.684 -0.047 2.121; H -3.360 -1.212 1.939; H -3.725 -1.309 -0.547; H -5.051 -0.140 -0.447; H -3.670 0.178 -1.509; H -3.000 2.457 1.370; H -4.618 2.132 0.722; H -3.254 2.392 -0.381; C 3.435 1.722 0.934; C 2.299 1.437 1.907; C 2.738 0.427 2.959; C 1.826 2.724 2.569; O 1.223 0.888 1.193; H 3.758 0.797 0.451; H 4.293 2.160 1.448; H 3.101 2.417 0.162; H 3.573 0.811 3.548; H 3.051 -0.503 2.478; H 1.910 0.203 3.633; H 0.993 2.515 3.242; H 1.485 3.432 1.811; H 2.629 3.190 3.143"}}, {"species": "OtBu", "name": "tert-butoxyl radical", "formula": "C4H9O", "smiles": "CC(C)(C)[O]", "spin": "doublet", "⟨S²⟩_in_ωB97M-V": 0.754}], "run_times": ["search over shapes, conformers and spins, with the learned potential OrbMol-v2, 3 runs (14 to 53 atoms): 17 to 956 s each on 4 vCPUs (AMD EPYC, Intel Xeon).", "PBE0-D3(BJ) relaxations and vibrations, in the DFT code (53 atoms): 1,084 s on 32 vCPUs (AMD EPYC).", "single points in four functionals, with PBE0's charges and bond orders, in the DFT code (53 atoms): 388 s on 32 vCPUs (AMD EPYC).", "PBE0-D3(BJ) relaxations and vibrations, in the DFT code (39 atoms): 1,405 s on 16 vCPUs (AMD EPYC).", "single points in four functionals, with PBE0's charges and bond orders, in the DFT code (39 atoms): 624 s on 16 vCPUs (AMD EPYC).", "PBE0-D3(BJ) relaxations and vibrations, in the DFT code (14 atoms): 50 s on 4 vCPUs (AMD EPYC).", "single points in four functionals, with PBE0's charges and bond orders, in the DFT code (14 atoms): 85 s on 4 vCPUs (AMD EPYC).", "PBE0 single points without and with spin–orbit coupling, in the DFT code, 2 runs (39 to 53 atoms): 67 to 360 s each on 16 vCPUs (AMD EPYC).", "PBE0 single points without and with spin–orbit coupling, in the DFT code (14 atoms): 50 s on 4 vCPUs (AMD EPYC).", "PBE0-D3(BJ) single points of the two unrelaxed fragments, in the DFT code (39 atoms): 43 s on 16 vCPUs (AMD EPYC)."]}